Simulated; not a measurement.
{"formula": "Y2Ru5ZnB2", "space_group": "P4/mbm", "property": "relaxed structure and formation energy", "method": {"name": "r²SCAN", "program": "dft", "known_error": "On alloys and other crystals with few anions or none in our tests, it missed measured formation enthalpies by 0.05 eV per atom and volumes by 1.5% on average. Its competing phases and elements may have used any of our builds. Put on one zero, their energies agreed within 0.13 meV per atom in nine of ten, but about one magnetic run in fifty ended in another state."}, "notes": ["A learned potential took the relaxation's first steps, and DFT finished it. No distortion of lower symmetry was looked for, except any that an order of spins or orbitals brings, so the crystal may be unstable against one.", "The hull is built from a list of measured and predicted phases of these elements, in the same method. Most of those were relaxed by a learned potential and then loosely by DFT, which in a few left the potential's cell as it was.", "In our tests the cohesive energies of 22 transition metals missed by 0.4 eV per atom on average, and a compound carries its elements' errors in proportion.", "The states at the Fermi level are averaged over about 0.1 eV.", "A label such as Ru1 counts that element's sites, in the structure's order.", "Our list of phases has no other structure of this formula, so none was compared."], "values": {"formation_energy_eV_per_atom": -0.377, "energy_above_hull_meV_per_atom": 53, "cohesive_energy_eV_per_atom": 5.74, "band_gap_eV": 0.0, "states_at_fermi_level_per_eV_per_atom": 0.85, "unenhanced_sommerfeld_coefficient_mJ_per_K2_per_mol_of_atoms": 2.01, "density_g_per_cm3": 9.13, "volume_Å3_per_atom": 14.01, "magnetic_order": "none", "dimensions_of_bonding": 3, "is_polar": false, "nearest_neighbours_Å": {"Ru–B": 2.22, "Ru–Zn": 2.67, "Y–B": 2.69}, "neighbours": {"Y": "3 B (1 at 2.69 and 2 at 2.89 Å), 10 Ru (2 at 2.82, 4 at 2.90 and 4 at 2.98 Å) and 2 Y at 3.11 Å", "Ru1": "4 B at 2.28 Å, 6 Ru (4 at 2.76 and 2 at 3.11 Å) and 4 Y at 2.82 Å", "Ru2": "2 B at 2.22 Å (89° apart), 2 Zn at 2.67 Å, 6 Ru at 2.76 to 3.11 Å and 4 Y (2 at 2.90 and 2 at 2.98 Å)", "Zn": "8 Ru at 2.67 Å and 2 Zn at 3.11 Å", "B": "6 Ru (4 at 2.22 and 2 at 2.28 Å) and 3 Y (1 at 2.69 and 2 at 2.89 Å)"}, "shortest_distances_of_other_pairs_Å": {"Y–Zn": 3.5}, "lowest_mixture_of_other_formulas": [{"formula": "YRu2B2", "space_group": "Fddd", "share_of_atoms": 0.5, "formation_energy_eV_per_atom": -0.617, "structure_is_by_analogy": true}, {"formula": "Y2RuZn4", "space_group": "P4/nmm", "share_of_atoms": 0.175, "formation_energy_eV_per_atom": -0.427, "structure_is_by_analogy": true}, {"formula": "Ru", "share_of_atoms": 0.175}, {"formula": "YRu2", "space_group": "P6_3/mmc", "share_of_atoms": 0.15, "formation_energy_eV_per_atom": -0.314, "structure_is_from": "the Materials Project"}], "energy_above_that_mixture_meV_per_atom": 53}, "structure": {"cell": {"a": 9.498, "c": 3.106}, "sites": [["Y", "4g", 0.1752, 0.6752, 0], ["Ru", "2c", 0, 0.5, 0.5], ["Ru", "8j", 0.0703, 0.218, 0.5], ["Zn", "2a", 0, 0, 0], ["B", "4g", 0.3757, 0.8757, 0]], "relaxed_in": "r²SCAN", "before_relaxation": {"source": "a calculated one from the Alexandria database", "space_group": "P4/mbm", "cell": {"a": 9.591, "c": 3.129}, "sites": [["Y", "4g", 0.1759, 0.6759, 0], ["Ru", "2c", 0, 0.5, 0.5], ["Ru", "8j", 0.0699, 0.2191, 0.5], ["Zn", "2a", 0, 0, 0], ["B", "4g", 0.3755, 0.8755, 0]]}}, "notes_on_the_results": {"notes": ["The formation energy is relative to hcp Y (ferromagnetic in r²SCAN, unlike the real metal; the moments lower that metal by about 40 meV per Y atom), hcp Ru, hcp Zn and α-rhombohedral B.", "No lower state came from starting with parallel or opposed spins."]}, "run_times": {"relaxation_and_ground_state": ["The learned potential PET-MAD, first guess at the structure, which DFT may not use (20 atoms): 7 s on 4 vCPUs (AMD EPYC).", "r²SCAN single point, 9 runs (20 atoms): from 13 s (108 k-points, light settings) to 51 s (108 k-points, spin-polarised, light settings) on 4 vCPUs (Intel Xeon), summing to 5.8 min.", "r²SCAN single point, 10 runs: from 10 s (20 atoms, 324 k-points) to 22 s (20 atoms, 108 k-points, spin-polarised, light settings) on 16 vCPUs (Intel Xeon), summing to 2.8 min.", "r²SCAN relaxation, 2 runs (20 atoms): 12 s (144 k-points, 6 steps) and 15 s (324 k-points, 4 steps) on 16 vCPUs (Intel Xeon).", "r²SCAN single point with band energies (20 atoms, 162 k-points, bands at 108 k-points): 16 s on 16 vCPUs (Intel Xeon).", "Together these used 79 vCPU-minutes."]}}